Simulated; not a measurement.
{"formula": "Fe4Al", "space_group": "I4/m", "property": "magnetic moments under pressure", "method": {"name": "r²SCAN, from cells of slightly less and more volume with the shape and atoms relaxed, at 0 K", "program": "dft", "known_error": "In our tests of r²SCAN on three strongly magnetic metals, the net moment's fall with pressure was within 12% of the measured one in two of them, but three times too small in YFe₂, and in 29 crystals whose d ln m/d ln V was 1 or more, another meta-GGA found no magnetic order in half, and typically differed by a factor of two in the rest."}, "notes": ["The remaining notes are on the crystal's structure and ground state.", "r²SCAN puts the magnetic metals Cr, Fe and Co too low in energy beside many of their compounds, so one that has been made can seem unstable, most of all where that element is among its competing phases.", "r²SCAN can give a metal moments that are too large, or that the real one lacks, and can choose the wrong order."], "caution": "Some of these results are doubtful; see the notes after them.", "values": {"log_moment_slope_with_log_volume": 0.7, "hydrostatic_bulk_modulus_GPa": 151}, "structure": {"cell": {"a": 5.556, "c": 3.943}, "sites": [["Fe", "8h", 0.2021, 0.4046, 0], ["Al", "2a", 0, 0, 0]], "relaxed_in": "r²SCAN", "starting_structure": "a calculated one from the Alexandria database"}, "ground_state": {"method": "r²SCAN", "program": "dft", "energy_above_hull_meV_per_atom": 68, "magnetic_order": "ferromagnetic"}, "notes_on_the_results": {"notes": ["With 2% less and more volume (steps of 0.02 in ln V), and the shape and atoms relaxed, in the same magnetic order, the pressure changes by +3.18 and −2.84 GPa, which is a bulk modulus of 151 GPa. Each 1% of volume changes a by 0.33% and c by 0.35%.", "The integral of the spin density's size, which is 2.30 μB per atom, changes by −1.36% when squeezed and by +1.43% when stretched, so d ln m/d ln V is 0.70. The net moment changes by −0.129 and +0.141 μB per formula unit.", "In this method a strain lowers the structure's energy, so it is mechanically unstable, and these results are for it with its symmetry kept.", "The remaining notes are on the crystal's structure and ground state.", "Learned potentials relaxed some other structures of this formula and put them higher, and DFT didn't calculate them, so one may still be lower."]}, "run_times": {"this_property": ["r²SCAN relaxation in a fixed cell, 7 runs (5 atoms, 2,048 k-points, spin-polarised): from 8 s (1 step) to 14 s (3 steps) on 16 vCPUs (AMD EPYC), summing to 75 s."]}}